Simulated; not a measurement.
{"fragment": "Ni(CH2CHCH2)Cp", "formula": "NiC8H10", "covered_by": "Ni*, 18 in the cell, or 15.6 a nm²", "abbreviations": {"Cp": "cyclopentadienyl, C5H5"}, "face": "NiSi₂(111)", "about": "Part of a network of reactions for the thermal atomic layer deposition of NiSi2 on itself. The slab was cut from the crystal at rev-vdW-DF2's lattice (a = 5.437 Å), and is 10.9 Å thick, with its lowest 50% of atoms held and Si outermost. In rev-vdW-DF2 it had the lowest surface energy of 18 endings of 9 low-index faces that aren't polar, each in its smallest cell, at chemical potentials midway between those of the film's equilibria with its two neighbouring solids. In rev-vdW-DF2's tests of this slab with Cl, CO and an adatom, a finer k-mesh than the energies' moved an energy of adsorption by up to 0.02 eV (2.5%), a wider cell (where the site was the same) by 0.009 eV (1.1%), and more held layers by 0.01 eV (1.2%), where the percentages are of those energies' mean size.", "method": "Plane-wave PAW DFT in our DFT code. rev-vdW-DF2 made the structures and vibrations, from starts that learned potentials proposed, and r²SCAN+rVV10, optB88-vdW and RPBE are single points on those structures. optB88-vdW is close kin to rev-vdW-DF2, so their agreement shows little. RPBE has no dispersion, so it binds large fragments too weakly, to the slab and to each other. A star marks what is adsorbed. Energies are electronic, with no zero-point energy unless they say so. PET-MAD ran with D3 dispersion. The slab is Ni36Si72, with its lowest 54 atoms held, in a cell of 1.15 nm² by 30 Å, with a dipole correction. Its k-mesh is 2×2 shifted for structures and 3×3 shifted for energies, which are extrapolated from a Gaussian smearing of 0.2 eV. Each energy had a search for lower electronic states. rev-vdW-DF2's also tested for a magnet, and the other methods have spin only where it found one. But r²SCAN+rVV10, which favours magnets, was tried with spin on this layer in any case. In a bond or a structure the slab's atoms are marked (s) and the layer's (l), and z is from the slab's highest atom under the layer alone. Atoms count as bonded within 1.22 times the sum of their covalent radii plus 0.1 Å, and hollows of different stacking aren't told apart. Wavenumbers are with the slab held still, so by the reduced mass the stretch of a bond to one of its atoms is too low, by up to about half where that atom is much the lighter. The layer is held still too, so the stretch of a heavy atom's bond to one of its light atoms can be several times too low. The layer serves as the surface. Its atoms stay near their places in the lowest arrangement found in which all touch the slab, and none of the slab's moves by over about 1.8 Å. Each energy is taken against that layer alone. Whatever the equation names is added to the whole layer. Whether such a layer would form, or last at a process's temperature, isn't tested here.", "the_layer_alone_in_rev-vdW-DF2": {"copies_by_their_bonds": {"Ni to 3 Ni and 4 Si": 9, "Ni to 1 Ni and 3 Si": 9}, "contacts_of_bonding_length_between_copies": {"Ni–Ni": 27}, "it_rebuilds_the_face": "It moves atoms of the slab by up to about 1.4 Å."}, "known_errors": ["Against 9 binding energies of H, O and small molecules on Ru, Rh and Ir, derived from measurements, the mean absolute error was 0.33 eV (29% of the mean size) in rev-vdW-DF2, 0.49 (43%) in r²SCAN+rVV10, 0.33 (29%) in optB88-vdW and 0.29 (25%) in RPBE. In rev-vdW-DF2, all of them were too strong. RPBE's error is mostly that of NH₃ and two alkanes, which it binds too weakly or not at all. In rev-vdW-DF2, 7 differences between them of over 0.2 eV (0.61 on average) were 25% off, and 100% had the right sign. So rev-vdW-DF2 missed our pass mark (0.2 eV and 25%, with differences under 50% off and 85% right in sign). Trends between faces are barely tested. No measured case had a halogen, a precursor or a large ligand, or was on Mo or a compound.", "In all 26 whole reactions that were checked against tabulated enthalpies (of metal halides, carbonyls and RuO₄), all four methods put the way from the gaseous precursor to the film too far uphill, by a mean 1.6 to 1.9 eV a molecule (47% to 57% of the mean size). Their spread doesn't show this error, and how it's shared among the steps is unknown.", "That check is of clean faces. Among spectators only two values were checked, water's binding among O on Ru and CO's barrier to burning among O on Rh (with 0.44 of a layer, against the measured 0.5), and the mean absolute error was 0.18 eV (20% of the mean size) in rev-vdW-DF2, 0.33 (37%) in r²SCAN+rVV10, 0.18 (21%) in optB88-vdW and 0.27 (30%) in RPBE. These are too few for a pass.", "A lower arrangement may exist. A fragment that is no step's reactant has seldom had such a start.", "Of 161 random states and tops on covered faces, a search twice as long from another seed found one lower by over 0.1 eV for 29 (18%), by 1.12 eV at most, and only a higher one for 25. It found one for 1 of the 2 that had none.", "In 14 random cases with no spin in the narrower cells, VASP's r²SCAN+rVV10 gave the saddles' heights over their two ends within 0.008 eV of this program's on average (1.0% of their mean size), and 0.04 eV at worst."], "search": "The learned potential PET-MAD relaxed 112 starts, and then 96 changes to the lowest. The starts brought the free molecule down onto the layer, so a lower form may lie behind a barrier. Another learned potential relaxed the lowest again, with more starts. DFT relaxed 5 of the proposed structures.", "reaction": "Ni(CH2CHCH2)Cp(g) → Ni(CH2CHCH2)(Cp)*", "its_energy_eV": {"covered": {"rev-vdW-DF2": -2.47, "r²SCAN+rVV10": -2.82, "optB88-vdW": -2.3, "RPBE": -0.34, "range": "2.48 eV, 125% of their mean size (0.52 eV without RPBE)", "signs": "agree"}, "clean": {"rev-vdW-DF2": -1.72, "r²SCAN+rVV10": -1.94, "optB88-vdW": -1.84, "RPBE": -0.45}}, "rise_from_the_clean_face_eV": {"rev-vdW-DF2": -0.75, "r²SCAN+rVV10": -0.88, "optB88-vdW": -0.46, "RPBE": 0.11, "range": "0.99 eV, 180% of their mean size (0.42 eV without RPBE)", "signs": "differ, but only by RPBE's"}, "in_rev-vdW-DF2": {"bonded": "Ni to 4 Ni and 1 Si; C to 1 Ni (×6); H to 1 Ni", "bonded_on_the_clean_face": "Ni to 1 Si; C to 1 Si", "bonds_to_the_slab_Å": {"Ni1–Ni(l)": [2.32, 2.47, 2.54, 2.62], "Ni1–Si(s)": [2.39], "C2–Ni(l)": [2.06], "C5–Ni(l)": [2.19], "C7–Ni(l)": [2.05], "C10–Ni(l)": [2.04], "H11–Ni(l)": [1.83], "C12–Ni(l)": [2.17], "C18–Ni(l)": [2.14]}, "own_bonds_Å": {"C2–C5": 1.4, "Ni1–C7": 2.25, "C5–C7": 1.49, "C10–C12": 1.46, "Ni1–C14": 2.07, "C12–C14": 1.44, "Ni1–C16": 2.05, "C14–C16": 1.45, "C10–C18": 1.45, "C16–C18": 1.45}, "bader_charge_e": -0.56, "bader_charges_e": {"Ni1": 0.2, "C2": -0.14, "C5": -0.09, "C7": -0.23, "C10": -0.15, "C12": -0.12, "C14": -0.13, "C16": -0.13, "C18": -0.12}, "work_function_eV": {"the_layer_alone": 4.96, "with_it": 4.1}, "wavenumbers_cm-1": "86 103 122 132 145 158 162 180 195 210 266 291 350 360 395 454 491 558 567 679 705 716 751 762 773 846 851 857 876 886 901 949 954 991 1000 1016 1034 1141 1184 1228 1265 1296 1324 1337 1347 1382 1468 2638 2726 2937 3009 3031 3072 3080 3087 3093 3097", "structure_Å": "Ni1 0.00 0.00 1.80; C2 -3.98 1.92 2.67; H3 -4.76 1.17 2.79; H4 -4.20 2.91 3.08; C5 -2.65 1.53 2.50; H6 -1.88 2.28 2.69; C7 -2.16 0.12 2.41; H8 -2.97 -0.61 2.63; H9 -1.39 -0.07 3.20; C10 2.91 1.78 2.15; H11 3.85 2.37 2.35; C12 1.62 2.37 2.48; H13 1.51 3.44 2.69; C14 0.83 1.35 3.13; H15 0.01 1.58 3.81; C16 1.58 0.11 3.11; H17 1.40 -0.75 3.76; C18 2.85 0.37 2.47; H19 3.75 -0.23 2.66; Si(s) 0.22 -1.94 0.43; Ni(l) 0.24 0.14 -0.65; Ni(l) 0.40 2.33 0.68; Ni(l) -1.83 -0.80 0.61; Ni(l) 2.20 -0.68 0.72; Ni(l) -3.56 2.37 0.70; Ni(l) 3.98 2.40 0.53"}, "notes": ["Ni(CH2CHCH2)(Cp)* is bound differently on the clean face (Ni to 1 Si; C to 1 Si), so the two faces' values are of unlike states."], "run_times": ["a search for a fragment's layers with the learned potential PET-MAD (135 atoms): 3,081 s on 16 vCPUs (AMD EPYC).", "anneals by molecular dynamics, and relaxations with a learned potential, and not DFT (126 atoms): 50 s on one shared H100.", "relaxations with a learned potential, and not DFT, 2 runs (126 to 145 atoms): 1 to 31 s each on one shared H100.", "rev-vdW-DF2 relaxation of a slab in our DFT code, 8 runs (126 to 145 atoms): 69 to 774 s each on 16 vCPUs (AMD EPYC, Intel Xeon).", "rev-vdW-DF2 single point on a slab in our DFT code, with a search for lower electronic states, 4 runs (126 to 145 atoms): 41 to 895 s each on 16 vCPUs (AMD EPYC, Intel Xeon).", "a search for a fragment's poses with the learned potential PET-MAD (145 atoms): 2,109 s on 16 vCPUs (Intel Xeon).", "r²SCAN+rVV10 single point on a slab in our DFT code, with a search for lower electronic states, 2 runs (126 to 145 atoms): 242 to 452 s each on 16 vCPUs (AMD EPYC, Intel Xeon).", "optB88-vdW single point on a slab in our DFT code, with a search for lower electronic states, 2 runs (126 to 145 atoms): 84 to 110 s each on 16 vCPUs (AMD EPYC, Intel Xeon).", "RPBE single point on a slab in our DFT code, with a search for lower electronic states, 2 runs (126 to 145 atoms): 54 to 60 s each on 16 vCPUs (AMD EPYC).", "r²SCAN+rVV10 single point on a slab in our DFT code, with a search for lower electronic states, 2 runs (126 to 145 atoms): 442 to 729 s each on 32 vCPUs (AMD EPYC, Intel Xeon).", "rev-vdW-DF2 force constants of an adsorbate by finite differences in our DFT code, 4 runs (145 atoms): 709 to 1,858 s each on 16 vCPUs (AMD EPYC, Intel Xeon)."]}